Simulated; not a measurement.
{"formula": "Ba4Bi3FeO12", "space_group": "Im-3m", "property": "magnetic ordering temperature, exchange couplings and magnons", "method": {"name": "r²SCAN linear response, with a classical Monte Carlo", "program": "The DFT code and UppASD 6.0.2"}, "notes": ["The spins are turned slightly, with all the electrons free to relax, and the energy is mapped on E = −Σ J e·e over pairs of unit vectors, so a positive J favours parallel spins.", "The response leaves out the U with which the crystal was relaxed.", "The Curie–Weiss temperature is much rougher than an ordering temperature, and can have the wrong sign where couplings compete.", "A coupling's neighbours are the number of such pairs that an atom of its first site has, on average.", "The values leave out spin–orbit coupling.", "The remaining notes are on the crystal's structure and ground state.", "r²SCAN+U can choose the wrong magnetic order, or give one to a crystal that really has none."], "caution": "Some of these results are doubtful; see the notes after them.", "values": {"curie_temperature_K": 282, "mean_field_temperature_K": 356, "curie_weiss_temperature_K": 356, "model_keeps_the_order": true, "magnon_bandwidth_meV": 95, "spin_wave_stiffness_meV_Å2": 480, "exchange_stiffness_pJ_per_m": 2.5, "mean_spins_with_what_they_induce_μB": {"Fe": 4.04}, "chief_couplings": [{"pair": "Fe–Fe", "distance_Å": 7.37, "neighbours": 8, "J_meV": 11.6}, {"pair": "Fe–Fe", "distance_Å": 8.51, "neighbours": 6, "J_meV": -1.7}, {"pair": "Fe–Fe", "distance_Å": 12.04, "neighbours": 12, "J_meV": 0.6}]}, "structure": {"cell": {"a": 8.511}, "sites": [["Ba", "8c", 0.25, 0.25, 0.25], ["Bi", "6b", 0, 0.5, 0.5], ["Fe", "2a", 0, 0, 0], ["O", "12d", 0.25, 0, 0.5], ["O", "12e", 0.2424, 0, 0]], "relaxed_in": "r²SCAN+U (U = 2.5 eV on Fe)", "starting_structure": "a calculated one from the Alexandria database"}, "ground_state": {"method": "r²SCAN+U", "program": "dft", "energy_above_hull_meV_per_atom": 31, "magnetic_order": "ferromagnetic"}, "notes_on_the_results": {"notes": ["An oxide or a halide without a gap is often a false metal, whose couplings can be far from the real crystal's.", "In this calculation it is a metal.", "All of one atom's couplings add up to: Fe +92.1 meV. The model fades them out between 12 and 24 Å, and each sum is of the faded ones, though the chief couplings are given whole.", "In the model this order is stable against every small turn, so no spiral, canting or other order lies lower.", "The magnons are from linear spin-wave theory without anisotropy. The higher magnons would be broadened by the electrons' spin flips.", "The response is on a k-mesh of 343 points, with a smearing of 0.1 eV.", "A metal's distant couplings converge slowly. In our test on 142 metals of up to 16 atoms, by the force theorem, a k-mesh 1.5 times as fine, with the couplings faded out by 36 Å, changed the mean-field temperature by a median 1%. It changed those stiffnesses and magnon speeds that we would give as values by a median 3%, and one in ten by over 14%, and it reversed the order's stability against small turns in 9 of the metals.", "The remaining notes are on the crystal's structure and ground state.", "The crystal comes out as a metal with its U, which suits insulators: a U favours moments, and an order of charges or orbitals that would open a gap can be missed.", "Spin–orbit coupling takes the ground state's density of states at the Fermi level from 0.11 to 0.06 per eV per atom."]}, "run_times": {"this_property": ["r²SCAN single point (20 atoms, 4×4×4 k-mesh, spin-polarised, light settings): 23 s on 4 vCPUs (AMD EPYC).", "r²SCAN single point with exchange couplings (20 atoms, 7×7×7 k-mesh, spin-polarised): 6.9 min on 8 vCPUs (Intel Xeon).", "UppASD, classical Heisenberg Monte Carlo temperature scan with the model's ground state and spin waves (1 spin and 84 couplings per cell, supercells of some thousands of spins): 2.9 min on 2 vCPUs (AMD EPYC).", "Together these used 63 vCPU-minutes."]}}